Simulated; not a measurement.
{"formula": "Na3TmSi2O7", "space_group": "P6_3", "property": "Bader charges", "method": {"name": "r²SCAN, with Bader's analysis of the density", "program": "our DFT code", "known_error": "In our tests on ten compounds of lanthanides with 4f in the core, our DFT code's charge on the lanthanide was 0.03 to 0.08 e higher than VASP's, and no other element's differed by more."}, "notes": ["Sites are numbered by element in the order of the structure's list, and are given only where an element's atoms differ by 0.05 e or more.", "A Bader charge is not an oxidation state: in a salt it's usually smaller, and in an alloy it also counts how the atoms share the space.", "Our own script averages the atoms' charges, and gives any maximum of the density on a bond between two like atoms of a non-metal or metalloid to those atoms.", "The remaining notes are on the crystal's structure and ground state.", "Tm is calculated as trivalent, with its 4f electrons held in the core, so their moment and levels are left out. Its PAW file is pslibrary's, regenerated with an added f projector that was set by agreement with VASP.", "Tm's empty 4f level may really lie below the conduction band, and narrow the gap.", "The gap in r²SCAN is usually too narrow, unless a real 4f level lies inside it."], "values": {"mean_charges_e": {"Na": 0.88, "Tm": 2.25, "Si": 3.31, "O": -1.65}, "charges_of_unlike_sites_e": {"O1": -1.63, "O2": -1.63, "O3": -1.72, "O4": -1.63, "O5": -1.64, "O6": -1.63, "O7": -1.64}, "mean_basin_volumes_Å3": {"Na": 9.1, "Tm": 12.5, "Si": 2.8, "O": 17.7}}, "structure": {"cell": {"a": 9.35, "c": 13.653}, "sites": [["Na", "2a", 0, 0, 0], ["Na", "2b", "1/3", "2/3", 0.2212], ["Na", "2b", "1/3", "2/3", 0.7491], ["Na", "6c", 0.0163, 0.6853, 0.5892], ["Na", "6c", 0.014, 0.6829, 0.9123], ["Tm", "2a", 0, 0, 0.2503], ["Tm", "2b", "1/3", "2/3", 0.5185], ["Tm", "2b", "1/3", "2/3", 0.9786], ["Si", "6c", 0.0194, 0.672, 0.1413], ["Si", "6c", 0.0191, 0.6723, 0.3603], ["O", "6c", 0.0448, 0.1961, 0.6401], ["O", "6c", 0.0488, 0.1984, 0.8594], ["O", "6c", 0.1025, 0.681, 0.251], ["O", "6c", 0.1259, 0.5155, 0.8796], ["O", "6c", 0.1265, 0.5148, 0.6208], ["O", "6c", 0.1691, 0.7304, 0.4384], ["O", "6c", 0.1741, 0.7282, 0.0666]], "relaxed_in": "r²SCAN", "starting_structure": "a calculated one from the Materials Project"}, "ground_state": {"method": "r²SCAN", "program": "our DFT code", "energy_above_hull_meV_per_atom": 9, "magnetic_order_without_4f_moments": "none"}, "run_times": {"this_property": ["Our DFT code, r²SCAN single point with Bader charges (78 atoms, 48 k-points): 55 s on 16 vCPUs (AMD EPYC)."]}}